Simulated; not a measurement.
{"formula": "Cs2Hg2F7", "space_group": "P-1", "property": "relaxed structure and formation energy", "method": {"name": "r²SCAN", "program": "dft", "known_error": "On oxides and halides in our tests, it missed measured formation enthalpies by 0.07 eV per atom and volumes by 1% on average. Its competing phases and elements may have used any of our builds. Put on one zero, their energies agreed within 0.13 meV per atom in nine of ten, but about one magnetic run in fifty ended in another state."}, "notes": ["DFT took every step of the relaxation. No distortion of lower symmetry was looked for, except any that an order of spins or orbitals brings, so the crystal may be unstable against one.", "The values with spin–orbit coupling rest on a further run, with no atom moved and the spins started along c. All the others leave it out.", "The hull is built from a list of measured and predicted phases of these elements, in the same method. Most of those were relaxed by a learned potential and then loosely by DFT, which in a few left the potential's cell as it was.", "A label such as F1 counts that element's sites, in the structure's order.", "The formation energy is relative to bcc Cs, solid Hg and F₂ molecules.", "Our list of phases has no other structure of this formula, so none was compared.", "r²SCAN can choose the wrong magnetic order, or give one to a crystal that really has none."], "caution": "Some of these results are doubtful; see the notes after them.", "values": {"formation_energy_eV_per_atom": -2.031, "energy_above_hull_meV_per_atom": 22, "cohesive_energy_eV_per_atom": 2.8, "band_gap_eV": 0.28, "gap_is_direct": false, "least_direct_gap_eV": 0.37, "density_g_per_cm3": 5.86, "volume_Å3_per_atom": 20.62, "magnetic_order": "ferromagnetic", "kind_of_order_is_decided_in_this_method": false, "net_moment_μB_per_formula_unit": 1.0, "formation_energy_with_spin_orbit_eV_per_atom": -2.032, "band_gap_with_spin_orbit_eV": 0.28, "dimensions_of_bonding": 3, "is_polar": false, "nearest_neighbours_Å": {"Hg–F": 2.04, "Cs–F": 2.91}, "neighbours": {"Cs": "9 F (8 at 2.91 to 3.32 and 1 at 3.81 Å) [2 more F at 4.07 to 4.19 Å]", "Hg": "6 F at 2.04 to 2.45 Å", "F1": "2 Hg at 2.27 Å (180° apart) and 4 Cs (2 at 3.32 and 2 at 3.81 Å)", "F2": "1 Hg at 2.04 Å and 3 Cs (1 at 3.13 and 2 at 3.15 Å)", "F3": "1 Hg at 2.06 Å and 3 Cs (1 at 2.91, 1 at 2.95 and 1 at 3.00 Å)", "F4": "3 Hg (1 at 2.30 and 2 at 2.45 Å) and 1 Cs at 3.23 Å"}, "shortest_distances_of_other_pairs_Å": {"Hg–Hg": 3.6, "Cs–Cs": 3.91, "Cs–Hg": 3.96}, "lowest_mixture_of_other_formulas": [{"formula": "CsHgF4", "space_group": "C2/c", "share_of_atoms": 0.545, "formation_energy_eV_per_atom": -1.927, "structure_is_from": "Alexandria"}, {"formula": "CsHgF3", "space_group": "Pm-3m", "share_of_atoms": 0.455, "formation_energy_eV_per_atom": -2.203, "structure_is_from": "the Materials Project"}], "energy_above_that_mixture_meV_per_atom": 22, "lower_form_from_a_second_start": {"space_group": "C2/m", "cell": {"a": 15.1, "b": 4.508, "c": 7.105, "beta": 114.51}, "sites": [["Cs", "4i", 0.4094, 0, 0.6397], ["Hg", "4i", 0.1529, 0, 0.9762], ["F", "2a", 0, 0, 0], ["F", "4i", 0.0915, 0, 0.6634], ["F", "4i", 0.2142, 0, 0.2907], ["F", "4i", 0.3408, 0, 0.0239]]}}, "structure": {"cell": {"a": 4.818, "b": 6.972, "c": 7.374, "alpha": 109.05, "beta": 103.32, "gamma": 90.75}, "sites": [["Cs", "2i", 0.3431, 0.6116, 0.7905], ["Hg", "2i", 0.1776, 0.9775, 0.305], ["F", "1a", 0, 0, 0], ["F", "2i", 0.151, 0.6673, 0.1838], ["F", "2i", 0.2166, 0.2909, 0.4041], ["F", "2i", 0.2998, 0.9929, 0.6307]], "relaxed_in": "r²SCAN", "before_relaxation": {"source": "a calculated one from the Alexandria database", "space_group": "P-1", "cell": {"a": 4.859, "b": 7.176, "c": 7.512, "alpha": 108.51, "beta": 100.51, "gamma": 90.17}, "sites": [["Cs", "2i", 0.3113, 0.585, 0.7772], ["Hg", "2i", 0.1897, 0.9825, 0.3006], ["F", "1a", 0, 0, 0], ["F", "2i", 0.1772, 0.6754, 0.1831], ["F", "2i", 0.225, 0.292, 0.3896], ["F", "2i", 0.2883, 0.9932, 0.6212]]}}, "notes_on_the_results": {"notes": ["A second start reached a lower form with another magnetic state, so the kind of order isn't decided.", "Through its 6 F, Hg shares edges with 2 Hg, and corners with 3 Hg (Hg–F–Hg 159 to 180°). That count leaves out Cs.", "Started from a learned potential's guess instead, DFT relaxes the crystal into another form, with space group C2/m and 20.00 Å³ per atom, which is 5 meV per atom lower. That form has no moments.", "Neighbours in that form: Cs has 11 F at 2.96 to 3.53 Å [1 more F at 4.06 Å]. Hg has 6 F (5 at 2.02 to 2.38 and 1 at 2.71 Å). F1 has 2 Hg at 2.38 Å (180° apart) and 4 Cs at 3.26 Å. F2 has 1 Hg at 2.02 Å and 4 Cs (2 at 3.11 and 2 at 3.50 Å). F3 has 1 Hg at 2.03 Å and 3 Cs (1 at 2.96 and 2 at 3.09 Å). F4 has 3 Hg (2 at 2.26 and 1 at 2.71 Å, the nearest two 175° apart) and 2 Cs at 3.30 and 3.53 Å. The shortest Hg–Hg distance is 3.60 Å, Cs–Hg 3.94 Å and Cs–Cs 3.99 Å.", "The other values and the later notes are of the crystal, and not of that form.", "The magnetic order is undecided, since the lowest states are too close to rank with confidence.", "The band gap is indirect, from the zone-boundary point k = (0.5, 0.5, −0.5) to a point near k = (0.03, −0.25, 0.55). Both edges of the gap belong to the minority spin. The least direct gap within one spin lies at a point near k = (0.43, −0.47, 0.34). Here k is in the reciprocal axes of the conventional cell.", "Spin–orbit coupling changes the gap by at most a third, and on average narrows the direct gaps by under a third of the least one, so the bands are taken not to be inverted by it.", "In r²SCAN, a gap as narrow as this crystal's is often half the real one, or less."]}, "run_times": {"relaxation_and_ground_state": ["The learned potential PET-MAD, first guess at the structure, which DFT may not use (11 atoms): 14 s on 4 vCPUs (Intel Xeon).", "r²SCAN single point, 7 runs (11 atoms): from 10 s (60 k-points, light settings) to 28 s (60 k-points, spin-polarised, light settings) on 4 vCPUs (AMD EPYC), summing to 1.9 min.", "r²SCAN single point, 33 runs (spin-polarised): from 6 s (11 atoms, 72 k-points, light settings) to 48 s (22 atoms, 100 k-points) on 16 vCPUs (AMD EPYC), summing to 6.8 min.", "r²SCAN relaxation, 7 runs (11 atoms, spin-polarised): from 13 s (45 k-points, 6 steps) to 54 s (432 k-points, 3 steps) on 16 vCPUs (AMD EPYC), summing to 4.4 min.", "r²SCAN single point with band energies, 4 runs (11 atoms, spin-polarised): from 8 s (60 k-points, bands at 21 k-points) to 18 s (200 k-points, bands at 301 k-points) on 16 vCPUs (AMD EPYC), summing to 56 s.", "r²SCAN+SOC single point with band energies, 2 runs (11 atoms, 60 k-points): 20 s (with a search for the band edges over many further k-points) and 25 s (bands at 21 k-points) on 16 vCPUs (AMD EPYC).", "Together these used 3.6 vCPU-hours."]}}